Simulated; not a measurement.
{"formula": "AgZnBr3", "space_group": "C2/m", "property": "Bader charges", "method": {"name": "r²SCAN+rVV10, with Bader's analysis of the density", "program": "our DFT code", "known_error": "In our tests on over 100 crystals, our DFT code's and VASP's mean charges of an element differed by 0.01 e in the median, and by about 0.3 e at most, in perchlorates, where our DFT code's match a calculation with all the electrons."}, "notes": ["A Bader charge is not an oxidation state: in a salt it's usually smaller, and in an alloy it also counts how the atoms share the space.", "Our own script averages the atoms' charges, and gives any maximum of the density on a bond between two like atoms of a non-metal or metalloid to those atoms.", "The remaining notes are on the crystal's structure and ground state.", "r²SCAN+rVV10 puts Cu's and Ag's filled d levels too high, so such a compound's gap is typically 1 to 2 eV too narrow, and can close."], "values": {"mean_charges_e": {"Ag": 0.52, "Zn": 1.02, "Br": -0.51}, "mean_basin_volumes_Å3": {"Ag": 21.9, "Zn": 13.7, "Br": 34.0}}, "structure": {"cell": {"a": 13.205, "b": 3.918, "c": 10.662, "beta": 93.4}, "sites": [["Ag", "4i", 0.1423, 0, 0.3967], ["Zn", "4i", 0.4225, 0, 0.2019], ["Br", "4i", 0.1393, 0, 0.9125], ["Br", "4i", 0.3589, 0, 0.4118], ["Br", "4i", 0.3964, 0, 0.7783]], "relaxed_in": "r²SCAN+rVV10", "starting_structure": "a calculated one from the Alexandria database"}, "ground_state": {"method": "r²SCAN+rVV10", "program": "our DFT code", "energy_above_hull_meV_per_atom": 29, "magnetic_order": "none"}, "run_times": {"this_property": ["Our DFT code, r²SCAN+rVV10 single point with Bader charges (10 atoms, 160 k-points): 14 s on 16 vCPUs (Intel Xeon)."]}}